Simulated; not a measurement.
{"material": "amorphous SiO₂/largely crystalline HfO₂ with an oxide layer of 75% Mg and 25% La", "family": "dipole layers between amorphous silica and largely crystalline hafnia", "design": {"dopant": "La", "codopant": "Mg", "share": 75}, "added_cations_1e14_per_cm2": {"La": 1.81, "Mg": 5.44}, "method": "Learned potentials made this structure. NEP89 quenched the two films, and PET-MAD relaxed them, and then, with every mass set to 25 u, melted the middle of the stack at 5000 K, held it at 3200 K for 4.5 ps, cooled it to 1400 K in 9 ps and then to 100 K, and relaxed it. r²SCAN at 500 eV (PAW, Γ point, dipole correction) then relaxed it for up to 12 steps, towards 0.12 eV/Å. Atoms tagged 0 stayed where the potentials put them, and those tagged 2 moved as one body. The undoped stacks' and crystalline oxides' values were calculated beforehand in the DFT code, with the same PAW files. A threshold shift is the vacuum step of a blank, which is the same stack with a layer of HfO₂, less this stack's.", "check_against_measurements": "This method missed its check: for six elements, differences between mean shifts were 0.32 V off, where 0.25 was allowed and predicting no change gives 0.44. That supports a large change's direction, and not its size. The other quantities are unchecked.", "limits": "There is no silicon channel, gate metal or fixed charge, and the layer was put at the interface by hand. The potentials have no explicit long-range electrostatics. PET-MAD's energies favour large dipoles more than r²SCAN's do, so it probably exaggerates differences between layers. The slab's free faces can set its gap. The melt's height is fixed by an assumed volume for each oxide, which the added thickness mostly repeats.", "note": "This is one small glass. Its step scatters from glass to glass by 0.6 to 1.2 V, depending on the layer, so only the mean of many is a prediction. A state's shares are as the DFT code divides it among the atoms, and another division would give other shares.", "zero_of_the_shifts": "The blank only adds HfO₂ to HfO₂, which should shift nothing, yet its vacuum step lies 0.26 ± 0.05 V from that of the stack with no layer, for an unknown cause. So the zero of these shifts is unsure by about that much, and those from the blank were mostly more negative than the measured ones.", "threshold_shift_of_all_cells_V": {"mean": -0.414, "standard_error": 0.083, "cells": 127, "mean_from_the_stack_with_no_layer": -0.152}, "r2SCAN": {"vacuum_step_hafnia_less_silica_eV": -1.485, "slab_gap_eV": 3.615, "highest_filled_state_shares": {"O": 0.89, "Si": 0.01, "Hf": 0.01, "Mg": 0.02, "La": 0.07}, "lowest_empty_state_shares": {"O": 0.39, "Si": 0.0, "Hf": 0.61, "Mg": 0.0, "La": 0.0}, "threshold_shift_V": 0.133, "largest_force_left_eV_per_angstrom": 0.068, "dopants": {"La": {"effective_coordination_number": 4.81, "oxygen_bond_angstrom": 2.386, "share_of_its_oxygens_on_Si": 0.09, "share_of_its_oxygens_on_Hf": 0.82}, "Mg": {"effective_coordination_number": 4.21, "oxygen_bond_angstrom": 2.006, "share_of_its_oxygens_on_Si": 0.63, "share_of_its_oxygens_on_Hf": 0.47}}, "Si_O_Si_bridges": 42, "oxygens_on_one_Si": 12, "O_O_bonds": 0}, "structure_from_the_learned_potentials": {"cell_angstrom": [10.5, 10.5, 28.0], "elements": "O O O O Si O O Si O Si O Si O O O O O Si Si O O Si Si Si O Si O O O Si O O O Si Si O O O Si O Si O O Si O Si O O Si O O O O O Si O O O O O O Si O Si Si O O O Si O O Si O O Hf O O O O O Hf O Hf Hf O O O Hf Hf O Hf Hf O O Hf Hf O O O O O O O O O Hf O O Hf Hf O O O O O O O Hf O O O Hf Hf Hf O Hf Hf O O O Hf O O O Hf O O O Hf O Hf O Hf O O Mg O La O Mg Mg O O Mg O O Mg Mg O La O", "tags": "11101010110011101010101001111111010100000111000000000001100111001111000111221212221211212222211111112212122121221211212111211122221221122111212211111111111111111", "positions_angstrom": [[3.884, 5.218, 11.814], [7.641, 7.936, 9.826], [9.816, 1.306, 11.919], [5.884, 2.443, 5.464], [0.913, 1.239, 11.43], [0.564, 1.267, 5.379], [7.421, 1.817, 12.554], [8.22, 1.629, 8.264], [9.067, 5.981, 9.038], [4.416, 5.005, 10.307], [4.979, 0.571, 7.229], [3.121, 4.092, 7.647], [8.262, 6.262, 11.848], [0.385, 7.86, 9.956], [0.789, 5.861, 15.865], [8.508, 2.124, 5.224], [6.211, 7.85, 12.23], [9.2, 8.319, 5.841], [1.638, 7.665, 8.844], [8.0, 7.351, 5.235], [5.596, 0.949, 9.797], [5.835, 0.018, 8.482], [7.628, 7.75, 11.51], [1.862, 1.843, 8.741], [3.276, 1.653, 5.595], [4.507, 7.688, 9.034], [8.307, 1.948, 9.849], [3.377, 4.848, 9.062], [0.165, 5.475, 11.135], [10.49, 6.196, 9.727], [8.84, 3.743, 11.682], [1.234, 6.068, 8.695], [7.012, 6.582, 7.512], [9.394, 5.17, 12.139], [3.934, 6.487, 6.134], [3.008, 8.059, 9.612], [9.583, 1.3, 7.461], [5.411, 6.386, 5.439], [4.66, 1.943, 6.414], [0.157, 7.94, 5.192], [6.974, 6.236, 5.911], [1.399, 10.242, 11.61], [3.224, 1.92, 9.609], [8.538, 2.19, 11.438], [1.915, 0.639, 7.65], [9.534, 1.0, 5.857], [1.792, 3.168, 7.779], [2.84, 7.321, 5.274], [8.152, 7.243, 8.472], [7.395, 0.229, 8.076], [2.162, 9.77, 5.389], [4.149, 7.168, 7.575], [7.429, 4.682, 5.593], [3.195, 5.057, 6.359], [1.643, 8.293, 5.772], [4.308, 1.897, 11.983], [5.124, 6.488, 9.945], [9.048, 9.944, 5.59], [7.467, 2.858, 7.506], [8.686, 8.83, 12.052], [5.262, 3.602, 10.241], [7.506, 1.022, 14.006], [4.41, 3.12, 7.503], [1.981, 0.748, 6.004], [4.623, 2.091, 10.426], [0.734, 1.738, 9.868], [5.404, 9.01, 8.862], [1.514, 2.244, 12.539], [7.337, 3.072, 5.898], [9.196, 7.953, 7.444], [1.437, 8.235, 7.368], [0.66, 4.736, 14.669], [9.202, 2.767, 17.302], [0.418, 8.416, 19.183], [2.202, 0.436, 22.38], [0.449, 6.835, 22.804], [0.666, 5.595, 18.709], [2.205, 9.683, 20.796], [5.464, 3.372, 17.011], [5.702, 9.69, 20.792], [9.201, 0.438, 22.378], [5.702, 7.163, 20.993], [9.234, 9.712, 18.678], [5.702, 0.44, 22.377], [7.384, 3.531, 19.009], [8.964, 0.42, 14.316], [5.702, 1.913, 20.987], [7.19, 2.14, 17.278], [7.453, 8.277, 21.276], [7.452, 4.395, 22.749], [5.702, 5.69, 22.381], [0.453, 3.023, 21.278], [3.953, 4.394, 22.753], [0.518, 3.104, 19.116], [7.476, 7.406, 17.0], [0.738, 1.937, 16.899], [3.956, 8.94, 19.091], [1.854, 8.375, 17.013], [2.614, 0.794, 17.583], [0.219, 3.25, 15.192], [0.452, 4.393, 22.749], [9.202, 7.158, 20.983], [9.321, 8.492, 17.066], [7.455, 6.837, 22.803], [7.416, 8.43, 19.033], [7.453, 3.027, 21.275], [2.202, 7.156, 20.99], [6.252, 5.958, 17.477], [3.951, 8.275, 21.28], [9.37, 4.304, 18.625], [7.452, 9.645, 22.751], [0.45, 9.642, 22.747], [0.286, 8.44, 13.711], [2.202, 1.906, 20.988], [6.4, 10.356, 13.791], [0.24, 0.382, 18.234], [3.95, 6.836, 22.808], [5.453, 4.579, 18.624], [9.203, 1.909, 20.989], [4.216, 0.032, 15.281], [4.67, 6.904, 14.572], [2.273, 4.285, 18.7], [3.951, 3.026, 21.278], [5.553, 8.718, 14.713], [7.474, 7.913, 15.049], [2.095, 9.648, 18.545], [2.202, 5.686, 22.382], [5.701, 4.441, 20.794], [3.951, 1.586, 22.804], [3.953, 9.644, 22.753], [4.018, 1.706, 16.359], [7.451, 1.587, 22.802], [9.2, 9.686, 20.793], [2.343, 3.241, 16.954], [5.766, 9.732, 18.573], [9.203, 4.435, 20.792], [0.452, 1.584, 22.807], [8.937, 5.953, 17.541], [0.306, 7.049, 17.388], [1.084, 0.776, 15.372], [9.202, 5.689, 22.376], [3.682, 5.518, 18.032], [0.453, 8.272, 21.275], [2.204, 4.435, 20.797], [2.137, 4.75, 14.021], [8.925, 8.922, 14.044], [7.721, 0.464, 18.333], [3.9, 5.054, 15.596], [7.091, 1.904, 15.319], [3.107, 3.346, 12.928], [0.059, 1.67, 13.948], [5.423, 0.978, 17.699], [9.965, 5.183, 13.635], [4.542, 0.453, 13.238], [3.948, 3.239, 19.262], [3.988, 9.001, 13.262], [4.462, 7.091, 12.535], [0.132, 8.82, 11.783], [5.838, 8.749, 16.837], [2.043, 9.203, 14.684], [4.001, 2.836, 14.705]]}, "structure_after_r2SCAN": {"cell_angstrom": [10.5, 10.5, 28.0], "elements": "O O O O Si O O Si O Si O Si O O O O O Si Si O O Si Si Si O Si O O O Si O O O Si Si O O O Si O Si O O Si O Si O O Si O O O O O Si O O O O O O Si O Si Si O O O Si O O Si O O Hf O O O O O Hf O Hf Hf O O O Hf Hf O Hf Hf O O Hf Hf O O O O O O O O O Hf O O Hf Hf O O O O O O O Hf O O O Hf Hf Hf O Hf Hf O O O Hf O O O Hf O O O Hf O Hf O Hf O O Mg O La O Mg Mg O O Mg O O Mg Mg O La O", "tags": "11101010110011101010101001111111010100000111000000000001100111001111000111221212221211212222211111112212122121221211212111211122221221122111212211111111111111111", "positions_angstrom": [[3.883, 5.166, 11.751], [7.614, 7.957, 9.8], [9.78, 1.388, 11.882], [5.884, 2.443, 5.464], [0.864, 1.244, 11.373], [0.564, 1.267, 5.379], [7.368, 1.86, 12.469], [8.22, 1.629, 8.264], [9.048, 5.97, 9.028], [4.441, 4.992, 10.258], [4.979, 0.571, 7.229], [3.121, 4.092, 7.647], [8.293, 6.346, 11.799], [0.357, 7.833, 9.924], [0.864, 5.753, 15.765], [8.508, 2.124, 5.224], [6.181, 7.827, 12.221], [9.2, 8.319, 5.841], [1.623, 7.642, 8.831], [8.0, 7.351, 5.235], [5.605, 0.95, 9.79], [5.835, 0.018, 8.482], [7.595, 7.801, 11.481], [1.862, 1.843, 8.741], [3.276, 1.653, 5.595], [4.492, 7.696, 9.028], [8.3, 1.982, 9.824], [3.377, 4.863, 9.046], [0.164, 5.438, 11.099], [10.481, 6.166, 9.697], [8.745, 3.816, 11.62], [1.223, 6.047, 8.663], [7.012, 6.582, 7.512], [9.368, 5.207, 12.092], [3.934, 6.487, 6.134], [2.987, 8.03, 9.615], [9.583, 1.3, 7.461], [5.411, 6.386, 5.439], [4.66, 1.943, 6.414], [0.157, 7.94, 5.192], [6.974, 6.236, 5.911], [1.294, 10.232, 11.551], [3.222, 1.926, 9.595], [8.498, 2.256, 11.396], [1.915, 0.639, 7.65], [9.534, 1.0, 5.857], [1.792, 3.168, 7.779], [2.84, 7.321, 5.274], [8.152, 7.243, 8.472], [7.395, 0.229, 8.076], [2.162, 9.77, 5.389], [4.149, 7.168, 7.575], [7.429, 4.682, 5.593], [3.195, 5.057, 6.359], [1.643, 8.293, 5.772], [4.319, 1.946, 11.918], [5.117, 6.504, 9.949], [9.048, 9.944, 5.59], [7.467, 2.858, 7.506], [8.608, 8.923, 12.002], [5.305, 3.608, 10.15], [7.434, 0.988, 13.864], [4.41, 3.12, 7.503], [1.981, 0.748, 6.004], [4.642, 2.113, 10.371], [0.699, 1.747, 9.822], [5.379, 9.02, 8.862], [1.514, 2.215, 12.464], [7.337, 3.072, 5.898], [9.196, 7.953, 7.444], [1.437, 8.235, 7.368], [0.641, 4.69, 14.536], [9.114, 2.687, 17.086], [0.336, 8.342, 18.922], [2.124, 0.372, 22.11], [0.371, 6.771, 22.535], [0.558, 5.551, 18.515], [2.127, 9.619, 20.526], [5.393, 3.31, 16.814], [5.625, 9.626, 20.523], [9.123, 0.374, 22.108], [5.624, 7.1, 20.724], [9.158, 9.646, 18.41], [5.624, 0.376, 22.107], [7.308, 3.486, 18.773], [8.89, 0.402, 14.218], [5.624, 1.85, 20.717], [7.102, 2.074, 17.1], [7.375, 8.213, 21.006], [7.375, 4.331, 22.48], [5.624, 5.626, 22.112], [0.376, 2.959, 21.008], [3.875, 4.33, 22.483], [0.457, 3.045, 18.843], [7.405, 7.324, 16.755], [0.683, 1.882, 16.728], [3.884, 8.856, 18.829], [1.773, 8.332, 16.768], [2.551, 0.744, 17.387], [0.172, 3.216, 15.05], [0.374, 4.329, 22.48], [9.125, 7.094, 20.714], [9.254, 8.442, 16.784], [7.377, 6.773, 22.534], [7.349, 8.336, 18.77], [7.375, 2.963, 21.006], [2.124, 7.092, 20.72], [6.162, 5.885, 17.188], [3.873, 8.211, 21.01], [9.296, 4.246, 18.362], [7.374, 9.581, 22.482], [0.373, 9.578, 22.477], [0.239, 8.345, 13.585], [2.124, 1.842, 20.719], [6.353, 10.33, 13.565], [0.169, 0.313, 18.027], [3.872, 6.772, 22.538], [5.372, 4.536, 18.386], [9.125, 1.845, 20.719], [4.159, 0.011, 15.056], [4.508, 6.928, 14.367], [2.194, 4.268, 18.44], [3.874, 2.962, 21.008], [5.535, 8.658, 14.437], [7.424, 7.824, 14.817], [2.029, 9.586, 18.296], [2.124, 5.622, 22.112], [5.624, 4.378, 20.525], [3.873, 1.522, 22.534], [3.875, 9.58, 22.484], [3.952, 1.675, 16.16], [7.373, 1.523, 22.532], [9.122, 9.622, 20.524], [2.298, 3.185, 16.733], [5.694, 9.649, 18.306], [9.125, 4.372, 20.522], [0.374, 1.52, 22.538], [8.876, 5.889, 17.267], [0.234, 7.003, 17.173], [1.034, 0.718, 15.204], [9.124, 5.625, 22.106], [3.613, 5.503, 17.822], [0.375, 8.208, 21.006], [2.126, 4.371, 20.527], [2.073, 4.723, 13.815], [8.921, 8.899, 14.004], [7.634, 0.386, 18.123], [3.85, 5.041, 15.4], [6.954, 1.841, 15.158], [3.085, 3.341, 12.793], [-0.006, 1.647, 13.841], [5.341, 0.905, 17.489], [9.899, 5.201, 13.597], [4.491, 0.432, 13.06], [3.861, 3.202, 19.002], [3.934, 9.002, 12.983], [4.383, 7.076, 12.338], [0.031, 8.816, 11.695], [5.796, 8.697, 16.568], [2.041, 9.17, 14.449], [3.959, 2.84, 14.541]]}, "run_times": ["melt and quench of 2 cells with the learned potential PET-MAD, 64 runs (161 atoms): 1,964 to 5,217 s each on 4 vCPUs (AMD EPYC, Intel Xeon).", "r²SCAN relaxation, 127 runs (161 atoms): 102 to 968 s each on 16 vCPUs (AMD EPYC, Intel Xeon).", "HSE06 single point, 4 runs (161 atoms): 380 to 702 s each on 16 vCPUs (AMD EPYC, Intel Xeon)."]}